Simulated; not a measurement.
{"formula": "InAsSe3", "space_group": "C2/m", "property": "band gap", "method": {"name": "HSE06, without phonons or spin–orbit coupling, but for the values that name the coupling", "program": "dft"}, "notes": ["Coordinates of k are in the reciprocal axes of the conventional cell."], "values": {"band_gap_eV": 0.88, "gap_type": "direct", "valence_top_at": "zone-boundary point k = (1, 0, −0.5)", "conduction_bottom_at": "zone-boundary point k = (1, 0, −0.5)", "least_direct_gap_eV": 0.88, "band_gap_with_spin_orbit_eV": 0.87}, "structure": {"cell": {"a": 16.908, "b": 3.679, "c": 10.614, "beta": 117.26}, "sites": [["In", "4i", 0.1568, 0, 0.3894], ["As", "4i", 0.441, 0, 0.2337], ["Se", "4i", 0.1451, 0, 0.9233], ["Se", "4i", 0.3182, 0, 0.4097], ["Se", "4i", 0.4313, 0, 0.8148]], "relaxed_in": "r²SCAN+rVV10", "starting_structure": "a calculated one from the Alexandria database"}, "ground_state": {"method": "r²SCAN+rVV10", "program": "dft", "energy_above_hull_meV_per_atom": 102, "band_gap_eV": 0.41, "magnetic_order": "none"}, "notes_on_the_results": {"notes": ["The valence bands are as high at the zone-boundary point k = (1, 0, 0), to within 0.01 eV.", "The gap with spin–orbit coupling is HSE06's, less the 0.01 eV that the coupling takes from the gap in r²SCAN on this structure."], "on_the_method": {"known_error": "In our tests on 27 semiconductors to which it gave under 1 eV, HSE06 missed the measured gap by 0.2 eV on average."}}, "run_times": {"this_property": ["HSE06 single point with band energies (10 atoms, 81 k-points, bands at 9 k-points): 70 s on 16 vCPUs (AMD EPYC).", "r²SCAN single point, 2 runs (10 atoms): 11 s (36 k-points) and 21 s (144 k-points) on 4 vCPUs (AMD EPYC).", "r²SCAN single point with band energies, 2 runs (10 atoms, 81 k-points): 9 s (bands at 52 k-points) and 15 s (bands at 132 k-points) on 16 vCPUs (AMD EPYC).", "r²SCAN single point with band energies, 3 runs (10 atoms, 81 k-points, bands at 10 k-points): 13 to 17 s each on 4 vCPUs (AMD EPYC), summing to 44 s.", "r²SCAN+SOC single point with band energies (10 atoms, 60 k-points, with a search for the band edges over many further k-points): 19 s on 16 vCPUs (AMD EPYC).", "Together these used 35 vCPU-minutes.", "Of these, the runs added for a study of the band edges with spin–orbit coupling (methods run: r²SCAN, r²SCAN+SOC) used 17 vCPU-minutes.", "A calculation may also rest on runs that weren't added for it."]}}